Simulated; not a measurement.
{"formula": "ScTa4Mn5", "space_group": "P4/mmm", "property": "orbital make-up of the electronic states", "method": {"name": "r²SCAN, with Löwdin's projections of the states", "program": "our DFT code", "known_error": "In our tests on 61 crystals, our DFT code and VASP agreed within 0.05 eV on a centre and 1 point on a share nine times in ten, but another choice of orbitals often changes a share by 10 to 60% of itself, and typically moves a centre by 0.1 eV, or by 0.3 for an early metal's d and 0.7 for a metal's p."}, "notes": ["Our DFT code projects the states on free atoms' orbitals, made orthogonal by Löwdin's method, and our own script averages over energy, so counts and shares are approximate.", "A shell's centre is the mean energy of the middle 80% of its filled states, over all its element's atoms, and its marks are the means around their 10% and 90% points. Its count includes its share of the bonds, so a formally empty shell has one too.", "Energies are from the Fermi level, and states are counted down to −12 eV, or −17 for Sc 3d and Ta 5d. A shell may have gaps between its marks, so its centre is a mean and needn't be a level. Weight in a distant band can pull a mark far out, and the centre too.", "Densities of states are of both spins, and are converged to about 5%, except beside narrow peaks and in dips. Those at the Fermi level are averaged over about 0.1 eV, so beside a steep edge they take in its tail.", "The rest of the states lies in shells that aren't named, such as most elements' outer s, or in no orbital, as between the atoms. Most metals' empty p shells aren't projected on, so their neighbours' counts and shares take in part of that weight.", "The d shell of Sc is wide enough to take in part of the neighbours' states, so its weight in the filled states and at the Fermi level can be too high.", "These states are calculated without spin–orbit coupling, which would split Ta 5d.", "The remaining notes are on the crystal's structure and ground state.", "r²SCAN can give a metal moments that are too large, or that the real one lacks, and can choose the wrong order.", "r²SCAN's large moments on Mn made several metals' volumes over 5% too large in our tests."], "structure": {"cell": {"a": 3.056, "c": 16.392}, "sites": [["Sc", "1a", 0, 0, 0], ["Ta", "2g", 0, 0, 0.2221], ["Ta", "2g", 0, 0, 0.4076], ["Mn", "1d", 0.5, 0.5, 0.5], ["Mn", "2h", 0.5, 0.5, 0.1223], ["Mn", "2h", 0.5, 0.5, 0.3139]], "relaxed_in": "r²SCAN", "starting_structure": "a calculated one from the Alexandria database"}, "values": {"filled_shells": {"Sc 3d": {"electrons_per_atom": 2.0, "centre_eV": -1.31, "lower_mark_eV": -3.4, "upper_mark_eV": -0.2}, "Ta 5d": {"electrons_per_atom": 4.0, "centre_eV": -2.85, "lower_mark_eV": -4.6, "upper_mark_eV": -1.1}, "Mn 3d": {"electrons_per_atom": 5.8, "centre_eV": -2.27, "lower_mark_eV": -3.9, "upper_mark_eV": -0.9}}, "states_at_the_fermi_level_per_eV_per_atom": 0.55, "mean_states_per_eV_per_atom_in_ranges_from_the_fermi_level": {"−1.5 to 0 eV": 0.9, "−0.3 to 0 eV": 0.47, "0 to 0.3 eV": 0.54, "0 to 1.5 eV": 1.11}, "shares_at_the_fermi_level_percent": {"Mn 3d": 40, "Sc 3d": 22, "Ta 5d": 20, "the rest": 18}, "states_at_the_fermi_level_per_eV_per_atom_of_its_element": {"Sc 3d": 1.19, "Ta 5d": 0.28, "Mn 3d": 0.44}}, "ground_state": {"method": "r²SCAN", "program": "our DFT code", "energy_above_hull_meV_per_atom": 75, "magnetic_order": "ferromagnetic"}, "notes_on_the_results": {"notes": ["Within 1.5 eV of the Fermi level the density of states, per eV and atom and averaged over about 0.1 eV, is highest (2.00) at +1.05 eV. Within 1.5 eV of the Fermi level it is lowest (0.43) at −0.15 eV."]}, "run_times": {"this_property": ["Our DFT code, r²SCAN single point with density of states (10 atoms, 432 k-points, 1,764-point k-mesh for the density of states, spin-polarised): 45 s on 16 vCPUs (AMD EPYC)."]}}